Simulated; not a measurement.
{"material": "amorphous Dy₁O₀.₉₁N₀.₃₉ on GaN", "family": "amorphous insulators on GaN and silicon carbide", "design": {"channel": "GaN", "host": "Dy", "guest": null, "share": 0.3, "nitrogen": 0.3}, "what": "one periodic stack of amorphous Dy₁O₀.₉₁N₀.₃₉ and GaN(0001), with two interfaces", "formula": "Dy46Ga120H18N140O48", "method": "Quenched from the melt with the learned potential PET-MAD, and partly relaxed in r²SCAN (our DFT code) with the channel's inner planes held. The barriers use this stack's line-up, HSE06 edges for the channel, and dielectric-dependent PBE0 edges for the vibrating glass. The channel is two mirrored halves, whose backs are capped with hydrogen and face each other across a gap.", "check_against_measurements": {"summary": "Barriers for holes were compared with 18 photoemission values from three groups, mostly of simple oxides on GaN. A change of insulator within one group's values was 0.63 eV off, against 1.03 eV for predicting no change, but among the metal oxides alone it was hardly better than predicting no change. Barriers for electrons failed the same check (1.6 eV off, no better than no change), and oxynitrides, the interface's own dipole and the other properties are unchecked.", "properties": {"barrier for holes": {"bar": "missed, with an error in a change of 0.63 eV, where 0.5 was allowed and predicting no change gives 1.03", "least_change_taken_as_resolved": "0.65 eV"}}, "failed": {"barrier for electrons": "an error in a change of 1.63 eV, against a bar of 0.50 and 1.60 for predicting no change"}}, "known_limit": "Against 12 measured cases on GaN and SiC, ten of this method's conduction edges were within about 0.8 eV, as often high as low. MgO's was about 3 eV too low, and that of an oxide of Al and Ti 1.5 eV too high. So a change in the barrier for electrons between insulators was no better than predicting none. Where our DFT code holds a lanthanide's 4f shell in the core, it uses pslibrary's PAW files with an added f projector. That projector was set by agreement with VASP, so a repeat in VASP isn't wholly independent.", "caveats": ["The learned potential treated Dy as Y. DFT has Dy with its 4f shell in the core, so the edges leave out any 4f levels.", "By our own rule, a cell is partly crystallised if its cations' strongest Bragg peak is over half a perfect crystal's. Glassy ones have 0.15 to 0.4 of it, and some lie between.", "The hybrid's gaps of these glasses can miss those of real films by about 2 eV either way. Silica's is 9.9 eV against a measured 8.9 (Afanas'ev and Stesmans, 2000), and MgO's barriers on GaN are 2.3 eV for holes and 0.1 for electrons, against a measured 1.2 and 2.8 (Supardan and colleagues, 2019)."], "quench_ps": 13.8, "partly_crystallised": false, "strongest_bragg_peak_of_the_cations": 0.453, "barriers_ev": {"electrons": 0.041, "holes": 0.029}, "r2scan_gap_at_one_k_point_ev": 1.931, "largest_force_left_ev_angstrom": 0.51, "structure_from_learned_potential": {"lattice_angstrom": [[9.567, 5.524, 0.0], [-9.567, 5.524, 0.0], [0.0, 0.0, 48.057]], "sites_fractional": [["Ga", 0.0044, 0.4933, 0.5833], ["Ga", 0.155, 0.8271, 0.5832], ["Ga", 0.0047, 0.0095, 0.5843], ["Ga", 0.1588, 0.3286, 0.5821], ["Ga", 0.3394, 0.6851, 0.5842], ["Ga", 0.3425, 0.1589, 0.585], ["Ga", 0.4786, 0.4903, 0.5873], ["Ga", 0.6734, 0.8324, 0.585], ["Ga", 0.5068, 0.0104, 0.5813], ["Ga", 0.6731, 0.3548, 0.5839], ["Ga", 0.8299, 0.6723, 0.5845], ["Ga", 0.8103, 0.1567, 0.5853], ["N", 0.1664, 0.6659, 0.5704], ["N", 0.3298, 0.9889, 0.5697], ["N", 0.176, 0.1687, 0.5708], ["N", 0.3239, 0.5068, 0.5712], ["N", 0.5103, 0.8432, 0.5712], ["N", 0.4977, 0.3361, 0.5711], ["N", 0.6552, 0.658, 0.5718], ["N", 0.8333, 0.0019, 0.5711], ["N", 0.662, 0.1808, 0.5691], ["N", 0.8444, 0.5118, 0.5708], ["N", 0.9951, 0.8388, 0.5703], ["N", 0.9869, 0.3209, 0.57], ["Ga", 0.1668, 0.6663, 0.5297], ["Ga", 0.3325, 0.9989, 0.5293], ["Ga", 0.1682, 0.1664, 0.53], ["Ga", 0.333, 0.5012, 0.5303], ["Ga", 0.5016, 0.8342, 0.5296], ["Ga", 0.4996, 0.334, 0.5304], ["Ga", 0.6646, 0.6647, 0.5307], ["Ga", 0.8337, 0.0005, 0.5303], ["Ga", 0.6671, 0.1692, 0.529], ["Ga", 0.835, 0.5017, 0.53], ["Ga", 0.9989, 0.834, 0.5298], ["Ga", 0.9978, 0.3314, 0.5297], ["N", 0.0, 0.5, 0.5165], ["N", 0.1667, 0.8333, 0.5165], ["N", 0.0, 0.0, 0.5165], ["N", 0.1667, 0.3333, 0.5165], ["N", 0.3333, 0.6667, 0.5165], ["N", 0.3333, 0.1667, 0.5165], ["N", 0.5, 0.5, 0.5165], ["N", 0.6667, 0.8333, 0.5165], ["N", 0.5, 0.0, 0.5165], ["N", 0.6667, 0.3333, 0.5165], ["N", 0.8333, 0.6667, 0.5165], ["N", 0.8333, 0.1667, 0.5165], ["Ga", 0.0, 0.5, 0.4758], ["Ga", 0.1667, 0.8333, 0.4758], ["Ga", 0.0, 0.0, 0.4758], ["Ga", 0.1667, 0.3333, 0.4758], ["Ga", 0.3333, 0.6667, 0.4758], ["Ga", 0.3333, 0.1667, 0.4758], ["Ga", 0.5, 0.5, 0.4758], ["Ga", 0.6667, 0.8333, 0.4758], ["Ga", 0.5, 0.0, 0.4758], ["Ga", 0.6667, 0.3333, 0.4758], ["Ga", 0.8333, 0.6667, 0.4758], ["Ga", 0.8333, 0.1667, 0.4758], ["N", 0.1667, 0.6667, 0.4624], ["N", 0.3333, 1.0, 0.4624], ["N", 0.1667, 0.1667, 0.4624], ["N", 0.3333, 0.5, 0.4624], ["N", 0.5, 0.8333, 0.4624], ["N", 0.5, 0.3333, 0.4624], ["N", 0.6667, 0.6667, 0.4624], ["N", 0.8333, 1.0, 0.4624], ["N", 0.6667, 0.1667, 0.4624], ["N", 0.8333, 0.5, 0.4624], ["N", 0.0, 0.8333, 0.4624], ["N", 1.0, 0.3333, 0.4624], ["Ga", 0.1667, 0.6667, 0.4217], ["Ga", 0.3333, 1.0, 0.4217], ["Ga", 0.1667, 0.1667, 0.4217], ["Ga", 0.3333, 0.5, 0.4217], ["Ga", 0.5, 0.8333, 0.4217], ["Ga", 0.5, 0.3333, 0.4217], ["Ga", 0.6667, 0.6667, 0.4217], ["Ga", 0.8333, 1.0, 0.4217], ["Ga", 0.6667, 0.1667, 0.4217], ["Ga", 0.8333, 0.5, 0.4217], ["Ga", 0.0, 0.8333, 0.4217], ["Ga", 1.0, 0.3333, 0.4217], ["N", 0.0, 0.5, 0.4084], ["N", 0.1667, 0.8333, 0.4084], ["N", 0.0, 0.0, 0.4084], ["N", 0.1667, 0.3333, 0.4084], ["N", 0.3333, 0.6667, 0.4084], ["N", 0.3333, 0.1667, 0.4084], ["N", 0.5, 0.5, 0.4084], ["N", 0.6667, 0.8333, 0.4084], ["N", 0.5, 0.0, 0.4084], ["N", 0.6667, 0.3333, 0.4084], ["N", 0.8333, 0.6667, 0.4084], ["N", 0.8333, 0.1667, 0.4084], ["Ga", 0.0, 0.5, 0.3677], ["Ga", 0.1667, 0.8333, 0.3677], ["Ga", 0.0, 0.0, 0.3677], ["Ga", 0.1667, 0.3333, 0.3677], ["Ga", 0.3333, 0.6667, 0.3677], ["Ga", 0.3333, 0.1667, 0.3677], ["Ga", 0.5, 0.5, 0.3677], ["Ga", 0.6667, 0.8333, 0.3677], ["Ga", 0.5, 0.0, 0.3677], ["Ga", 0.6667, 0.3333, 0.3677], ["Ga", 0.8333, 0.6667, 0.3677], ["Ga", 0.8333, 0.1667, 0.3677], ["N", 0.1667, 0.6667, 0.3543], ["N", 0.3333, 1.0, 0.3543], ["N", 0.1667, 0.1667, 0.3543], ["N", 0.3333, 0.5, 0.3543], ["N", 0.5, 0.8333, 0.3543], ["N", 0.5, 0.3333, 0.3543], ["N", 0.6667, 0.6667, 0.3543], ["N", 0.8333, 1.0, 0.3543], ["N", 0.6667, 0.1667, 0.3543], ["N", 0.8333, 0.5, 0.3543], ["N", 0.0, 0.8333, 0.3543], ["N", 1.0, 0.3333, 0.3543], ["H", 0.3333, 1.0, 0.3331], ["H", 0.1667, 0.1667, 0.3331], ["H", 0.3333, 0.5, 0.3331], ["H", 0.5, 0.8333, 0.3331], ["H", 0.6667, 0.6667, 0.3331], ["H", 0.6667, 0.1667, 0.3331], ["H", 0.8333, 0.5, 0.3331], ["H", 0.0, 0.8333, 0.3331], ["H", 1.0, 0.3333, 0.3331], ["Ga", 0.997, 0.4888, 0.001], ["Ga", 0.1698, 0.8326, 0.0068], ["Ga", 0.9907, 0.9998, 0.0004], ["Ga", 0.166, 0.3298, 0.9978], ["Ga", 0.3333, 0.6704, 0.9988], ["Ga", 0.3311, 0.161, 0.9986], ["Ga", 0.504, 0.5183, 0.9997], ["Ga", 0.6516, 0.811, 0.9986], ["Ga", 0.5142, 0.9964, 0.9991], ["Ga", 0.657, 0.3365, 0.9953], ["Ga", 0.8386, 0.6666, 0.9986], ["Ga", 0.7961, 0.1365, 0.9999], ["N", 0.1624, 0.6613, 0.0138], ["N", 0.3413, 0.9972, 0.0126], ["N", 0.1635, 0.1633, 0.0123], ["N", 0.3249, 0.4988, 0.0123], ["N", 0.496, 0.8266, 0.0147], ["N", 0.4923, 0.3377, 0.0114], ["N", 0.6788, 0.665, 0.0159], ["N", 0.8189, 0.9856, 0.0139], ["N", 0.658, 0.1749, 0.0144], ["N", 0.8324, 0.497, 0.0118], ["N", 0.0029, 0.8364, 0.0124], ["N", 0.9876, 0.3128, 0.011], ["Ga", 0.1668, 0.6644, 0.0548], ["Ga", 0.3371, 0.002, 0.0542], ["Ga", 0.1668, 0.167, 0.0533], ["Ga", 0.3324, 0.4997, 0.0534], ["Ga", 0.5, 0.8327, 0.0543], ["Ga", 0.5003, 0.3349, 0.0526], ["Ga", 0.6683, 0.667, 0.0549], ["Ga", 0.8306, 0.9978, 0.0541], ["Ga", 0.666, 0.169, 0.0541], ["Ga", 0.8317, 0.499, 0.0529], ["Ga", 0.9978, 0.833, 0.0544], ["Ga", 0.9982, 0.3289, 0.0531], ["N", 0.0, 0.5, 0.0674], ["N", 0.1667, 0.8333, 0.0674], ["N", 0.0, 0.0, 0.0674], ["N", 0.1667, 0.3333, 0.0674], ["N", 0.3333, 0.6667, 0.0674], ["N", 0.3333, 0.1667, 0.0674], ["N", 0.5, 0.5, 0.0674], ["N", 0.6667, 0.8333, 0.0674], ["N", 0.5, 0.0, 0.0674], ["N", 0.6667, 0.3333, 0.0674], ["N", 0.8333, 0.6667, 0.0674], ["N", 0.8333, 0.1667, 0.0674], ["Ga", 0.0, 0.5, 0.1081], ["Ga", 0.1667, 0.8333, 0.1081], ["Ga", 0.0, 0.0, 0.1081], ["Ga", 0.1667, 0.3333, 0.1081], ["Ga", 0.3333, 0.6667, 0.1081], ["Ga", 0.3333, 0.1667, 0.1081], ["Ga", 0.5, 0.5, 0.1081], ["Ga", 0.6667, 0.8333, 0.1081], ["Ga", 0.5, 0.0, 0.1081], ["Ga", 0.6667, 0.3333, 0.1081], ["Ga", 0.8333, 0.6667, 0.1081], ["Ga", 0.8333, 0.1667, 0.1081], ["N", 0.1667, 0.6667, 0.1214], ["N", 0.3333, 1.0, 0.1214], ["N", 0.1667, 0.1667, 0.1214], ["N", 0.3333, 0.5, 0.1214], ["N", 0.5, 0.8333, 0.1214], ["N", 0.5, 0.3333, 0.1214], ["N", 0.6667, 0.6667, 0.1214], ["N", 0.8333, 1.0, 0.1214], ["N", 0.6667, 0.1667, 0.1214], ["N", 0.8333, 0.5, 0.1214], ["N", 0.0, 0.8333, 0.1214], ["N", 1.0, 0.3333, 0.1214], ["Ga", 0.1667, 0.6667, 0.1621], ["Ga", 0.3333, 1.0, 0.1621], ["Ga", 0.1667, 0.1667, 0.1621], ["Ga", 0.3333, 0.5, 0.1621], ["Ga", 0.5, 0.8333, 0.1621], ["Ga", 0.5, 0.3333, 0.1621], ["Ga", 0.6667, 0.6667, 0.1621], ["Ga", 0.8333, 1.0, 0.1621], ["Ga", 0.6667, 0.1667, 0.1621], ["Ga", 0.8333, 0.5, 0.1621], ["Ga", 0.0, 0.8333, 0.1621], ["Ga", 1.0, 0.3333, 0.1621], ["N", 0.0, 0.5, 0.1755], ["N", 0.1667, 0.8333, 0.1755], ["N", 0.0, 0.0, 0.1755], ["N", 0.1667, 0.3333, 0.1755], ["N", 0.3333, 0.6667, 0.1755], ["N", 0.3333, 0.1667, 0.1755], ["N", 0.5, 0.5, 0.1755], ["N", 0.6667, 0.8333, 0.1755], ["N", 0.5, 0.0, 0.1755], ["N", 0.6667, 0.3333, 0.1755], ["N", 0.8333, 0.6667, 0.1755], ["N", 0.8333, 0.1667, 0.1755], ["Ga", 0.0, 0.5, 0.2162], ["Ga", 0.1667, 0.8333, 0.2162], ["Ga", 0.0, 0.0, 0.2162], ["Ga", 0.1667, 0.3333, 0.2162], ["Ga", 0.3333, 0.6667, 0.2162], ["Ga", 0.3333, 0.1667, 0.2162], ["Ga", 0.5, 0.5, 0.2162], ["Ga", 0.6667, 0.8333, 0.2162], ["Ga", 0.5, 0.0, 0.2162], ["Ga", 0.6667, 0.3333, 0.2162], ["Ga", 0.8333, 0.6667, 0.2162], ["Ga", 0.8333, 0.1667, 0.2162], ["N", 0.1667, 0.6667, 0.2295], ["N", 0.3333, 1.0, 0.2295], ["N", 0.1667, 0.1667, 0.2295], ["N", 0.3333, 0.5, 0.2295], ["N", 0.5, 0.8333, 0.2295], ["N", 0.5, 0.3333, 0.2295], ["N", 0.6667, 0.6667, 0.2295], ["N", 0.8333, 1.0, 0.2295], ["N", 0.6667, 0.1667, 0.2295], ["N", 0.8333, 0.5, 0.2295], ["N", 0.0, 0.8333, 0.2295], ["N", 1.0, 0.3333, 0.2295], ["H", 0.3333, 1.0, 0.2507], ["H", 0.1667, 0.1667, 0.2507], ["H", 0.3333, 0.5, 0.2507], ["H", 0.5, 0.8333, 0.2507], ["H", 0.6667, 0.6667, 0.2507], ["H", 0.6667, 0.1667, 0.2507], ["H", 0.8333, 0.5, 0.2507], ["H", 0.0, 0.8333, 0.2507], ["H", 1.0, 0.3333, 0.2507], ["O", 0.0824, 0.488, 0.7809], ["Dy", 0.8641, 0.4667, 0.9368], ["Dy", 0.9998, 0.6576, 0.8787], ["O", 0.132, 0.3484, 0.6741], ["Dy", 0.7445, 0.7264, 0.8713], ["O", 0.8624, 0.6786, 0.9589], ["O", 0.9474, 0.003, 0.963], ["Dy", 0.325, 0.2617, 0.8161], ["O", 0.0238, 0.468, 0.6221], ["O", 0.1084, 0.7835, 0.6202], ["O", 0.1669, 0.0381, 0.8325], ["O", 0.074, 0.7905, 0.7807], ["Dy", 0.6875, 0.0302, 0.8301], ["O", 0.2133, 0.8177, 0.8613], ["Dy", 0.4162, 0.7932, 0.8687], ["N", 0.7441, 0.4661, 0.7819], ["O", 0.8707, 0.1191, 0.8554], ["Dy", 0.5173, 0.0602, 0.7633], ["Dy", 0.5847, 0.3691, 0.8832], ["O", 0.3012, 0.924, 0.7413], ["O", 0.5018, 0.9319, 0.9056], ["O", 0.7165, 0.7821, 0.9164], ["Dy", 0.7593, 0.471, 0.8275], ["Dy", 0.9312, 0.8657, 0.9294], ["O", 0.2926, 0.5842, 0.7346], ["N", 0.9644, 0.5707, 0.7318], ["Dy", 0.2661, 0.8948, 0.6505], ["Dy", 0.1673, 0.6822, 0.7554], ["O", 0.8428, 0.3373, 0.6787], ["O", 0.4131, 0.452, 0.7849], ["O", 0.0698, 0.1218, 0.9127], ["Dy", 0.6359, 0.5581, 0.9396], ["Dy", 0.191, 0.0214, 0.761], ["O", 0.485, 0.9857, 0.8425], ["O", 0.6266, 0.929, 0.7317], ["N", 0.5033, 0.0226, 0.6742], ["Dy", 0.3556, 0.4653, 0.8736], ["O", 0.978, 0.8707, 0.884], ["O", 0.3366, 0.5942, 0.8373], ["O", 0.6406, 0.5654, 0.7313], ["O", 0.7001, 0.4112, 0.622], ["Dy", 0.206, 0.54, 0.9355], ["N", 0.1654, 0.0117, 0.6791], ["O", 0.0485, 0.5348, 0.9059], ["O", 0.9846, 0.2649, 0.7342], ["N", 0.5326, 0.3399, 0.6765], ["O", 0.5426, 0.6986, 0.6768], ["Dy", 0.2501, 0.5153, 0.64], ["Dy", 0.5391, 0.8084, 0.9372], ["O", 0.7238, 0.1115, 0.7857], ["Dy", 0.1244, 0.444, 0.8243], ["N", 0.8185, 0.2495, 0.9196], ["Dy", 0.5917, 0.134, 0.9327], ["Dy", 0.0873, 0.8262, 0.8243], ["Dy", 0.5656, 0.8771, 0.6478], ["N", 0.6457, 0.3528, 0.9558], ["O", 0.1246, 0.3453, 0.8665], ["Dy", 0.5817, 0.2102, 0.6425], ["Dy", 0.8828, 0.8774, 0.6491], ["O", 0.3302, 0.7153, 0.9612], ["Dy", 0.5244, 0.3658, 0.7603], ["Dy", 0.2032, 0.372, 0.7585], ["N", 0.7065, 0.7826, 0.7818], ["Dy", 0.0583, 0.4706, 0.6998], ["N", 0.7815, 0.5589, 0.8996], ["Dy", 0.8309, 0.691, 0.7621], ["Dy", 0.2483, 0.2093, 0.6414], ["O", 0.8249, 0.6863, 0.6233], ["Dy", 0.5263, 0.6901, 0.7215], ["Dy", 0.8931, 0.3109, 0.8763], ["O", 0.4365, 0.1584, 0.904], ["O", 0.6906, 0.2845, 0.856], ["Dy", 0.8032, 0.9805, 0.7602], ["N", 0.3655, 0.1146, 0.623], ["N", 0.2659, 0.223, 0.7341], ["O", 0.1757, 0.3341, 0.9566], ["O", 0.8827, 0.6943, 0.8397], ["N", 0.5706, 0.508, 0.8473], ["N", 0.7162, 0.1109, 0.6222], ["Dy", 0.3559, 0.0492, 0.8645], ["O", 0.4529, 0.4269, 0.912], ["O", 0.1436, 0.2754, 0.802], ["Dy", 0.9551, 0.1842, 0.9424], ["O", 0.3032, 0.1112, 0.9621], ["O", 0.0266, 0.4824, 0.9636], ["N", 0.4033, 0.1586, 0.7856], ["O", 0.3746, 0.6335, 0.9024], ["Dy", 0.724, 0.45, 0.7032], ["Dy", 0.54, 0.6395, 0.8129], ["N", 0.6258, 0.2367, 0.7324], ["N", 0.5535, 0.6552, 0.9689], ["Dy", 0.0347, 0.782, 0.7023], ["O", 0.3654, 0.7399, 0.6239], ["O", 0.6939, 0.8243, 0.6238], ["N", 0.9673, 0.9284, 0.7375], ["O", 0.9722, 0.4978, 0.8444], ["O", 0.0249, 0.0364, 0.6232], ["O", 0.8398, 0.6643, 0.6778], ["Dy", 0.9273, 0.2313, 0.6443], ["Dy", 0.2951, 0.2206, 0.9284], ["O", 0.8498, 0.0467, 0.6757], ["Dy", 0.0609, 0.1221, 0.7072], ["Dy", 0.0622, 0.1117, 0.8664], ["Dy", 0.3928, 0.1459, 0.7021], ["N", 0.6467, 0.0165, 0.9675], ["O", 0.6181, 0.8138, 0.8477], ["Dy", 0.6065, 0.5457, 0.6486], ["Dy", 0.6978, 0.1109, 0.7011], ["Dy", 0.8575, 0.3675, 0.7615], ["N", 0.1236, 0.6741, 0.6756], ["Dy", 0.9451, 0.5922, 0.6417], ["N", 0.4142, 0.4577, 0.6255], ["O", 0.1292, 0.3048, 0.6201], ["O", 0.319, 0.2429, 0.8647]]}, "structure_after_r2scan": {"lattice_angstrom": [[9.567, 5.524, 0.0], [-9.567, 5.524, 0.0], [0.0, 0.0, 48.057]], "sites_fractional": [["Ga", 0.0027, 0.4921, 0.5842], ["Ga", 0.1593, 0.8279, 0.5838], ["Ga", 0.0074, 0.0087, 0.584], ["Ga", 0.1614, 0.3312, 0.5843], ["Ga", 0.3388, 0.6805, 0.5848], ["Ga", 0.3453, 0.1597, 0.5852], ["Ga", 0.4823, 0.4894, 0.5869], ["Ga", 0.6748, 0.832, 0.5851], ["Ga", 0.5038, 0.0079, 0.5802], ["Ga", 0.6729, 0.3525, 0.5835], ["Ga", 0.8333, 0.6722, 0.5845], ["Ga", 0.813, 0.157, 0.5872], ["N", 0.1669, 0.6646, 0.571], ["N", 0.3294, 0.9896, 0.5694], ["N", 0.1782, 0.1715, 0.5714], ["N", 0.3263, 0.5055, 0.5715], ["N", 0.5101, 0.8412, 0.5714], ["N", 0.4992, 0.3348, 0.5705], ["N", 0.6587, 0.6589, 0.5719], ["N", 0.835, 0.0018, 0.5715], ["N", 0.6639, 0.1784, 0.5697], ["N", 0.8442, 0.5104, 0.5707], ["N", 0.9987, 0.8382, 0.5704], ["N", 0.9896, 0.3209, 0.571], ["Ga", 0.1667, 0.6661, 0.5302], ["Ga", 0.3319, 0.9988, 0.5292], ["Ga", 0.1688, 0.1677, 0.5305], ["Ga", 0.3325, 0.5007, 0.5306], ["Ga", 0.5015, 0.8336, 0.5298], ["Ga", 0.4997, 0.3338, 0.5303], ["Ga", 0.665, 0.6648, 0.5308], ["Ga", 0.8339, 0.0008, 0.5307], ["Ga", 0.6678, 0.1695, 0.5294], ["Ga", 0.8354, 0.5019, 0.5301], ["Ga", 0.9995, 0.834, 0.53], ["Ga", 0.9982, 0.3311, 0.5305], ["N", 0.0, 0.5, 0.5165], ["N", 0.1667, 0.8333, 0.5165], ["N", 0.0, 0.0, 0.5165], ["N", 0.1667, 0.3333, 0.5165], ["N", 0.3333, 0.6667, 0.5165], ["N", 0.3333, 0.1667, 0.5165], ["N", 0.5, 0.5, 0.5165], ["N", 0.6667, 0.8333, 0.5165], ["N", 0.5, 0.0, 0.5165], ["N", 0.6667, 0.3333, 0.5165], ["N", 0.8333, 0.6667, 0.5165], ["N", 0.8333, 0.1667, 0.5165], ["Ga", 0.0, 0.5, 0.4758], ["Ga", 0.1667, 0.8333, 0.4758], ["Ga", 0.0, 0.0, 0.4758], ["Ga", 0.1667, 0.3333, 0.4758], ["Ga", 0.3333, 0.6667, 0.4758], ["Ga", 0.3333, 0.1667, 0.4758], ["Ga", 0.5, 0.5, 0.4758], ["Ga", 0.6667, 0.8333, 0.4758], ["Ga", 0.5, 0.0, 0.4758], ["Ga", 0.6667, 0.3333, 0.4758], ["Ga", 0.8333, 0.6667, 0.4758], ["Ga", 0.8333, 0.1667, 0.4758], ["N", 0.1667, 0.6667, 0.4624], ["N", 0.3333, 1.0, 0.4624], ["N", 0.1667, 0.1667, 0.4624], ["N", 0.3333, 0.5, 0.4624], ["N", 0.5, 0.8333, 0.4624], ["N", 0.5, 0.3333, 0.4624], ["N", 0.6667, 0.6667, 0.4624], ["N", 0.8333, 1.0, 0.4624], ["N", 0.6667, 0.1667, 0.4624], ["N", 0.8333, 0.5, 0.4624], ["N", 0.0, 0.8333, 0.4624], ["N", 1.0, 0.3333, 0.4624], ["Ga", 0.1667, 0.6667, 0.4217], ["Ga", 0.3333, 1.0, 0.4217], ["Ga", 0.1667, 0.1667, 0.4217], ["Ga", 0.3333, 0.5, 0.4217], ["Ga", 0.5, 0.8333, 0.4217], ["Ga", 0.5, 0.3333, 0.4217], ["Ga", 0.6667, 0.6667, 0.4217], ["Ga", 0.8333, 1.0, 0.4217], ["Ga", 0.6667, 0.1667, 0.4217], ["Ga", 0.8333, 0.5, 0.4217], ["Ga", 0.0, 0.8333, 0.4217], ["Ga", 1.0, 0.3333, 0.4217], ["N", 0.0, 0.5, 0.4084], ["N", 0.1667, 0.8333, 0.4084], ["N", 0.0, 0.0, 0.4084], ["N", 0.1667, 0.3333, 0.4084], ["N", 0.3333, 0.6667, 0.4084], ["N", 0.3333, 0.1667, 0.4084], ["N", 0.5, 0.5, 0.4084], ["N", 0.6667, 0.8333, 0.4084], ["N", 0.5, 0.0, 0.4084], ["N", 0.6667, 0.3333, 0.4084], ["N", 0.8333, 0.6667, 0.4084], ["N", 0.8333, 0.1667, 0.4084], ["Ga", 0.0, 0.5, 0.3677], ["Ga", 0.1667, 0.8333, 0.3677], ["Ga", 0.0, 0.0, 0.3677], ["Ga", 0.1667, 0.3333, 0.3677], ["Ga", 0.3333, 0.6667, 0.3677], ["Ga", 0.3333, 0.1667, 0.3677], ["Ga", 0.5, 0.5, 0.3677], ["Ga", 0.6667, 0.8333, 0.3677], ["Ga", 0.5, 0.0, 0.3677], ["Ga", 0.6667, 0.3333, 0.3677], ["Ga", 0.8333, 0.6667, 0.3677], ["Ga", 0.8333, 0.1667, 0.3677], ["N", 0.1667, 0.6667, 0.3543], ["N", 0.3333, 1.0, 0.3543], ["N", 0.1667, 0.1667, 0.3543], ["N", 0.3333, 0.5, 0.3543], ["N", 0.5, 0.8333, 0.3543], ["N", 0.5, 0.3333, 0.3543], ["N", 0.6667, 0.6667, 0.3543], ["N", 0.8333, 1.0, 0.3543], ["N", 0.6667, 0.1667, 0.3543], ["N", 0.8333, 0.5, 0.3543], ["N", 0.0, 0.8333, 0.3543], ["N", 1.0, 0.3333, 0.3543], ["H", 0.3333, 1.0, 0.3331], ["H", 0.1667, 0.1667, 0.3331], ["H", 0.3333, 0.5, 0.3331], ["H", 0.5, 0.8333, 0.3331], ["H", 0.6667, 0.6667, 0.3331], ["H", 0.6667, 0.1667, 0.3331], ["H", 0.8333, 0.5, 0.3331], ["H", 0.0, 0.8333, 0.3331], ["H", 1.0, 0.3333, 0.3331], ["Ga", 0.9994, 0.4894, 0.0008], ["Ga", 0.1716, 0.8355, 0.0063], ["Ga", 0.9922, 0.0021, 0.9999], ["Ga", 0.1687, 0.3322, 0.9974], ["Ga", 0.337, 0.6761, 0.9984], ["Ga", 0.3331, 0.1636, 0.9982], ["Ga", 0.5055, 0.5226, 0.9991], ["Ga", 0.6539, 0.8145, 0.9979], ["Ga", 0.5162, 0.9997, 0.9986], ["Ga", 0.661, 0.3415, 0.9953], ["Ga", 0.8415, 0.6696, 0.9985], ["Ga", 0.7999, 0.1404, 0.9996], ["N", 0.1645, 0.6638, 0.0133], ["N", 0.3431, 0.9998, 0.0125], ["N", 0.1656, 0.1654, 0.012], ["N", 0.3275, 0.503, 0.0118], ["N", 0.4995, 0.8307, 0.0144], ["N", 0.4945, 0.341, 0.011], ["N", 0.6799, 0.6672, 0.0154], ["N", 0.8204, 0.9878, 0.0135], ["N", 0.6608, 0.1774, 0.0142], ["N", 0.8363, 0.5004, 0.0118], ["N", 0.0046, 0.8391, 0.0124], ["N", 0.9906, 0.3143, 0.0112], ["Ga", 0.1669, 0.6647, 0.0545], ["Ga", 0.3375, 0.0023, 0.054], ["Ga", 0.167, 0.1672, 0.0531], ["Ga", 0.3326, 0.5002, 0.0532], ["Ga", 0.5005, 0.8332, 0.0542], ["Ga", 0.5003, 0.3354, 0.0524], ["Ga", 0.6685, 0.6672, 0.0546], ["Ga", 0.8305, 0.9979, 0.0538], ["Ga", 0.6661, 0.1692, 0.054], ["Ga", 0.8322, 0.4994, 0.0529], ["Ga", 0.9981, 0.8335, 0.0543], ["Ga", 0.9984, 0.3288, 0.053], ["N", 0.0, 0.5, 0.0674], ["N", 0.1667, 0.8333, 0.0674], ["N", 0.0, 0.0, 0.0674], ["N", 0.1667, 0.3333, 0.0674], ["N", 0.3333, 0.6667, 0.0674], ["N", 0.3333, 0.1667, 0.0674], ["N", 0.5, 0.5, 0.0674], ["N", 0.6667, 0.8333, 0.0674], ["N", 0.5, 0.0, 0.0674], ["N", 0.6667, 0.3333, 0.0674], ["N", 0.8333, 0.6667, 0.0674], ["N", 0.8333, 0.1667, 0.0674], ["Ga", 0.0, 0.5, 0.1081], ["Ga", 0.1667, 0.8333, 0.1081], ["Ga", 0.0, 0.0, 0.1081], ["Ga", 0.1667, 0.3333, 0.1081], ["Ga", 0.3333, 0.6667, 0.1081], ["Ga", 0.3333, 0.1667, 0.1081], ["Ga", 0.5, 0.5, 0.1081], ["Ga", 0.6667, 0.8333, 0.1081], ["Ga", 0.5, 0.0, 0.1081], ["Ga", 0.6667, 0.3333, 0.1081], ["Ga", 0.8333, 0.6667, 0.1081], ["Ga", 0.8333, 0.1667, 0.1081], ["N", 0.1667, 0.6667, 0.1214], ["N", 0.3333, 1.0, 0.1214], ["N", 0.1667, 0.1667, 0.1214], ["N", 0.3333, 0.5, 0.1214], ["N", 0.5, 0.8333, 0.1214], ["N", 0.5, 0.3333, 0.1214], ["N", 0.6667, 0.6667, 0.1214], ["N", 0.8333, 1.0, 0.1214], ["N", 0.6667, 0.1667, 0.1214], ["N", 0.8333, 0.5, 0.1214], ["N", 0.0, 0.8333, 0.1214], ["N", 1.0, 0.3333, 0.1214], ["Ga", 0.1667, 0.6667, 0.1621], ["Ga", 0.3333, 1.0, 0.1621], ["Ga", 0.1667, 0.1667, 0.1621], ["Ga", 0.3333, 0.5, 0.1621], ["Ga", 0.5, 0.8333, 0.1621], ["Ga", 0.5, 0.3333, 0.1621], ["Ga", 0.6667, 0.6667, 0.1621], ["Ga", 0.8333, 1.0, 0.1621], ["Ga", 0.6667, 0.1667, 0.1621], ["Ga", 0.8333, 0.5, 0.1621], ["Ga", 0.0, 0.8333, 0.1621], ["Ga", 1.0, 0.3333, 0.1621], ["N", 0.0, 0.5, 0.1755], ["N", 0.1667, 0.8333, 0.1755], ["N", 0.0, 0.0, 0.1755], ["N", 0.1667, 0.3333, 0.1755], ["N", 0.3333, 0.6667, 0.1755], ["N", 0.3333, 0.1667, 0.1755], ["N", 0.5, 0.5, 0.1755], ["N", 0.6667, 0.8333, 0.1755], ["N", 0.5, 0.0, 0.1755], ["N", 0.6667, 0.3333, 0.1755], ["N", 0.8333, 0.6667, 0.1755], ["N", 0.8333, 0.1667, 0.1755], ["Ga", 0.0, 0.5, 0.2162], ["Ga", 0.1667, 0.8333, 0.2162], ["Ga", 0.0, 0.0, 0.2162], ["Ga", 0.1667, 0.3333, 0.2162], ["Ga", 0.3333, 0.6667, 0.2162], ["Ga", 0.3333, 0.1667, 0.2162], ["Ga", 0.5, 0.5, 0.2162], ["Ga", 0.6667, 0.8333, 0.2162], ["Ga", 0.5, 0.0, 0.2162], ["Ga", 0.6667, 0.3333, 0.2162], ["Ga", 0.8333, 0.6667, 0.2162], ["Ga", 0.8333, 0.1667, 0.2162], ["N", 0.1667, 0.6667, 0.2295], ["N", 0.3333, 1.0, 0.2295], ["N", 0.1667, 0.1667, 0.2295], ["N", 0.3333, 0.5, 0.2295], ["N", 0.5, 0.8333, 0.2295], ["N", 0.5, 0.3333, 0.2295], ["N", 0.6667, 0.6667, 0.2295], ["N", 0.8333, 1.0, 0.2295], ["N", 0.6667, 0.1667, 0.2295], ["N", 0.8333, 0.5, 0.2295], ["N", 0.0, 0.8333, 0.2295], ["N", 1.0, 0.3333, 0.2295], ["H", 0.3333, 1.0, 0.2507], ["H", 0.1667, 0.1667, 0.2507], ["H", 0.3333, 0.5, 0.2507], ["H", 0.5, 0.8333, 0.2507], ["H", 0.6667, 0.6667, 0.2507], ["H", 0.6667, 0.1667, 0.2507], ["H", 0.8333, 0.5, 0.2507], ["H", 0.0, 0.8333, 0.2507], ["H", 1.0, 0.3333, 0.2507], ["O", 0.0783, 0.4928, 0.7823], ["Dy", 0.8762, 0.4801, 0.9362], ["Dy", 0.0075, 0.6596, 0.8774], ["O", 0.1443, 0.3638, 0.6778], ["Dy", 0.7532, 0.7276, 0.8711], ["O", 0.8674, 0.6851, 0.9588], ["O", 0.95, 0.0067, 0.9625], ["Dy", 0.3275, 0.2711, 0.8181], ["O", 0.0074, 0.4647, 0.6227], ["O", 0.1273, 0.7939, 0.6213], ["O", 0.1368, 0.0554, 0.8249], ["O", 0.0695, 0.7982, 0.7836], ["Dy", 0.7092, 0.9851, 0.8222], ["O", 0.2309, 0.8311, 0.8576], ["Dy", 0.4195, 0.7854, 0.8645], ["N", 0.7452, 0.4742, 0.7832], ["O", 0.8665, 0.0992, 0.8535], ["Dy", 0.5181, 0.0729, 0.7694], ["Dy", 0.5857, 0.3794, 0.8849], ["O", 0.3094, 0.9346, 0.7479], ["O", 0.505, 0.9517, 0.898], ["O", 0.7243, 0.7909, 0.9162], ["Dy", 0.7506, 0.4643, 0.8285], ["Dy", 0.9383, 0.8719, 0.9284], ["O", 0.2821, 0.5868, 0.7347], ["N", 0.9683, 0.5868, 0.7333], ["Dy", 0.2735, 0.9052, 0.6543], ["Dy", 0.164, 0.6917, 0.7588], ["O", 0.8574, 0.3521, 0.6822], ["O", 0.4158, 0.4598, 0.7849], ["O", 0.0679, 0.1162, 0.9128], ["Dy", 0.642, 0.5665, 0.9397], ["Dy", 0.1935, 0.0315, 0.7648], ["O", 0.5108, 0.9662, 0.8339], ["O", 0.6417, 0.9172, 0.7278], ["N", 0.511, 0.0261, 0.6752], ["Dy", 0.3503, 0.4616, 0.8746], ["O", 0.9863, 0.8733, 0.8813], ["O", 0.3366, 0.5854, 0.8373], ["O", 0.6451, 0.5805, 0.7332], ["O", 0.6927, 0.4098, 0.6212], ["Dy", 0.2147, 0.5501, 0.9359], ["N", 0.1799, 0.027, 0.6795], ["O", 0.076, 0.5872, 0.9105], ["O", 0.9844, 0.2481, 0.738], ["N", 0.5499, 0.3458, 0.6775], ["O", 0.4997, 0.6785, 0.6746], ["Dy", 0.297, 0.5273, 0.6457], ["Dy", 0.544, 0.8172, 0.9348], ["O", 0.7415, 0.1272, 0.7832], ["Dy", 0.1193, 0.4449, 0.8256], ["N", 0.8271, 0.2609, 0.9186], ["Dy", 0.6031, 0.1523, 0.934], ["Dy", 0.0877, 0.8488, 0.8269], ["Dy", 0.5654, 0.8802, 0.6473], ["N", 0.6552, 0.3628, 0.9559], ["O", 0.118, 0.3426, 0.8677], ["Dy", 0.5877, 0.2105, 0.6432], ["Dy", 0.8849, 0.8859, 0.6492], ["O", 0.3389, 0.7271, 0.9607], ["Dy", 0.5256, 0.375, 0.7609], ["Dy", 0.2031, 0.3787, 0.7602], ["N", 0.728, 0.8217, 0.7888], ["Dy", 0.0792, 0.4987, 0.7017], ["N", 0.7887, 0.5671, 0.899], ["Dy", 0.8368, 0.702, 0.7658], ["Dy", 0.2457, 0.1992, 0.6414], ["O", 0.8371, 0.6923, 0.6231], ["Dy", 0.5169, 0.6868, 0.7195], ["Dy", 0.8614, 0.2751, 0.8732], ["O", 0.4509, 0.1704, 0.9056], ["O", 0.6556, 0.2611, 0.8581], ["Dy", 0.8172, 0.9958, 0.757], ["N", 0.3737, 0.1174, 0.623], ["N", 0.2784, 0.2315, 0.7357], ["O", 0.1822, 0.3367, 0.9564], ["O", 0.8802, 0.6861, 0.8389], ["N", 0.5654, 0.4984, 0.8472], ["N", 0.7303, 0.1203, 0.6243], ["Dy", 0.4335, 0.0645, 0.8652], ["O", 0.4528, 0.431, 0.9129], ["O", 0.1506, 0.2946, 0.8029], ["Dy", 0.9657, 0.1926, 0.9418], ["O", 0.3102, 0.1158, 0.9616], ["O", 0.0289, 0.4753, 0.9636], ["N", 0.4112, 0.1744, 0.789], ["O", 0.3839, 0.6425, 0.902], ["Dy", 0.7361, 0.4602, 0.7051], ["Dy", 0.5427, 0.6339, 0.8138], ["N", 0.6262, 0.2425, 0.7344], ["N", 0.5584, 0.6654, 0.9679], ["Dy", 0.0304, 0.7939, 0.7047], ["O", 0.372, 0.7332, 0.6239], ["O", 0.6987, 0.8286, 0.6242], ["N", 0.9788, 0.9353, 0.7378], ["O", 0.9514, 0.4737, 0.8476], ["O", 0.0353, 0.0338, 0.6227], ["O", 0.8436, 0.6747, 0.6785], ["Dy", 0.9417, 0.2571, 0.6471], ["Dy", 0.2969, 0.2169, 0.9268], ["O", 0.8654, 0.0592, 0.6766], ["Dy", 0.074, 0.1364, 0.7082], ["Dy", 0.0675, 0.1116, 0.8656], ["Dy", 0.4056, 0.1615, 0.7044], ["N", 0.6462, 0.0213, 0.9666], ["O", 0.6163, 0.7921, 0.8492], ["Dy", 0.6239, 0.535, 0.6467], ["Dy", 0.7019, 0.1125, 0.702], ["Dy", 0.8544, 0.3659, 0.7634], ["N", 0.1305, 0.6941, 0.678], ["Dy", 0.9659, 0.6116, 0.6432], ["N", 0.4283, 0.4555, 0.6252], ["O", 0.1414, 0.3173, 0.6228], ["O", 0.3136, 0.2364, 0.8661]]}, "definitions": "The barrier for holes is the channel's valence edge less the insulator's, and that for electrons is the insulator's conduction edge less the channel's. By our own rule, the glass's valence edge passes over one filled level for every 20 anions, which in oxides usually puts it 0.2 to 0.7 eV under the highest, and with nitrogen can put it further. Its conduction edge passes over up to as many empty levels that are spread over fewer than ten atoms.", "run_times": ["r²SCAN and HSE06 on the channel's crystal in our DFT code (4 atoms): 11 s on 16 vCPUs (Intel Xeon).", "melt, quench and vibrations of the glass with PET-MAD, 6 runs (99 atoms): 1,450 to 2,124 s each on 4 vCPUs (AMD EPYC).", "r²SCAN relaxation of the glass in our DFT code, 6 runs (99 atoms): 302 to 860 s each on 16 vCPUs (Intel Xeon).", "levels of the glass in our DFT code, once with HSE06 and twice with dielectric-dependent PBE0, 6 runs (99 atoms): 347 to 723 s each on 16 vCPUs (Intel Xeon).", "melt and quench of the insulator on the channel with PET-MAD, 10 runs (282 atoms): 694 to 2,727 s each on 16 vCPUs (AMD EPYC, Intel Xeon).", "r²SCAN relaxation of the stack in our DFT code, 10 runs (372 atoms): 492 to 1,086 s each on 16 vCPUs (Intel Xeon)."]}